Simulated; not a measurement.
{"formula": "V(BF4)2", "space_group": "C2/m", "property": "magnetic ground state among collinear orders", "method": {"name": "r²SCAN+U+rVV10 (U = 1 eV on V)", "program": "dft", "known_error": "On oxides and halides with a U in our tests, it told rightly whether a magnet has a net moment or is an antiferromagnet in 158 of 184, missed measured ordered moments by 0.3 μB on average, and gave an order to 10 of 11 that really have none. Its competing phases and elements may have used any of our builds. Put on one zero, their energies agreed within 0.13 meV per atom in nine of ten, but about one magnetic run in fifty ended in another state."}, "notes": ["The moments are spins alone, and a site's is that within a sphere whose radius is about 0.4 of its atom's shortest bond.", "In our tests on five chlorides and bromides, the gap in r²SCAN with a U was up to 1.5 eV too narrow. We have tested no fluoride, whose gap may be several eV too narrow."], "caution": "Some of these results are doubtful; see the notes after them.", "values": {"magnetic_order": "ferromagnetic", "kind_of_order_is_decided_in_this_method": false, "net_moment_μB_per_formula_unit": 3.0, "magnetisation_T": 0.28, "site_moments_μB": {"V": 2.3}, "list_of_orders": [{"order": "spins opposed in all of the V–V pairs at 4.84 Å and half at 5.48 Å", "energy_meV_per_magnetic_atom": -0.1}, {"order": "spins opposed in all of the V–V pairs at 4.84 Å and all at 5.48 Å", "energy_meV_per_magnetic_atom": -0.1}, {"order": "spins opposed in all of the V–V pairs at 4.84 Å and none at 5.48 Å", "energy_meV_per_magnetic_atom": 0.0}, {"order": "spins opposed in none of the V–V pairs at 4.84 Å and half at 5.48 Å", "energy_meV_per_magnetic_atom": 0.0}, {"order": "parallel spins", "energy_meV_per_magnetic_atom": 0}]}, "structure": {"cell": {"a": 9.36, "b": 5.703, "c": 4.84, "beta": 102.56}, "sites": [["V", "2a", 0, 0, 0], ["B", "4i", 0.1997, 0, 0.6707], ["F", "4i", 0.1616, 0, 0.3708], ["F", "4i", 0.3462, 0, 0.7625], ["F", "8j", 0.13, 0.1951, 0.7719]], "relaxed_in": "r²SCAN+U+rVV10 (U = 1 eV on V)", "starting_structure": "a calculated one from the Alexandria database"}, "ground_state": {"method": "r²SCAN+U+rVV10", "program": "dft", "energy_above_hull_meV_per_atom": 37}, "notes_on_the_results": {"notes": ["By their coarse meshes of k-points, the list's energies can be several meV off.", "The lowest orders that were compared lie within 1 meV per magnetic atom of each other, so in this method the crystal would order only below about 10 K, if at all, unless other pairs of spins couple more strongly.", "The crystal lies 37 meV per atom above another structure of this formula, one built by analogy with a form of HgB₂F₈, in space group C2/c.", "The magnetic order is undecided, since the lowest states are too close to rank with confidence. One of them has opposed spins and no net moment, and the values are for another.", "No state is clearly lower than this one, of those found from seven collinear starts. The list's distances and energies, per V, are from rougher runs with fewer k-points, on the structure relaxed from parallel spins. With the full k-points, and relaxed only where that promised a gain, the best other state lies 0.1 meV per V lower. That is so slight that parallel spins are shown by convention. In the rougher runs, an opposed order at 0.0 meV per V has a gap in r²SCAN+U+rVV10 that is 0.05 eV wider than parallel spins'. The list leaves out further states, from 0.0 up."]}}